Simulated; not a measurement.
{"formula": "Sc4SbTe2Se", "space_group": "P2/m", "property": "orbital make-up of the electronic states", "method": {"name": "r²SCAN, with Löwdin's projections of the states", "program": "our DFT code", "known_error": "In our tests on 61 crystals, our DFT code and VASP agreed within 0.05 eV on a centre and 1 point on a share nine times in ten, but another choice of orbitals often changes a share by 10 to 60% of itself, and typically moves a centre by 0.1 eV, or by 0.3 for an early metal's d and 0.7 for a metal's p."}, "notes": ["Our DFT code projects the states on free atoms' orbitals, made orthogonal by Löwdin's method, and our own script averages over energy, so counts and shares are approximate.", "A shell's centre is the mean energy of the middle 80% of its filled states, over all its element's atoms, and its marks are the means around their 10% and 90% points. Its count includes its share of the bonds, so a formally empty shell has one too.", "Energies are from the Fermi level, and states are counted down to −17 eV. A shell may have gaps between its marks, so its centre is a mean and needn't be a level. Weight in a distant band can pull a mark far out, and the centre too.", "Densities of states are of both spins, and are converged to about 5%, except beside narrow peaks and in dips. Those at the Fermi level are averaged over about 0.1 eV, so beside a steep edge they take in its tail.", "The rest of the states lies in shells that aren't named, such as most elements' outer s, or in no orbital, as between the atoms. Most metals' empty p shells aren't projected on, so their neighbours' counts and shares take in part of that weight.", "The d shell of Sc is wide enough to take in part of the neighbours' states, so its weight in the filled states and at the Fermi level can be too high.", "These states are calculated without spin–orbit coupling, which would split Sb 5p, Se 4p and Te 5p."], "structure": {"cell": {"a": 7.073, "b": 4.074, "c": 7.126, "beta": 109.24}, "sites": [["Sc", "2m", 0.2727, 0, 0.7804], ["Sc", "2n", 0.2561, 0.5, 0.2281], ["Sb", "1a", 0, 0, 0], ["Te", "1f", 0, 0.5, 0.5], ["Te", "1g", 0.5, 0, 0.5], ["Se", "1e", 0.5, 0.5, 0]], "relaxed_in": "r²SCAN", "starting_structure": "a calculated one from the Alexandria database"}, "values": {"filled_shells": {"Sc 3d": {"electrons_per_atom": 1.9, "centre_eV": -2.8, "lower_mark_eV": -7.4, "upper_mark_eV": -0.2}, "Sb 5s": {"electrons_per_atom": 1.6, "centre_eV": -10.24, "lower_mark_eV": -10.5, "upper_mark_eV": -9.0}, "Sb 5p": {"electrons_per_atom": 4.0, "centre_eV": -3.24, "lower_mark_eV": -5.3, "upper_mark_eV": -2.1}, "Te 5s": {"electrons_per_atom": 1.7, "centre_eV": -12.59, "lower_mark_eV": -13.1, "upper_mark_eV": -11.6}, "Te 5p": {"electrons_per_atom": 4.7, "centre_eV": -4.19, "lower_mark_eV": -5.8, "upper_mark_eV": -2.7}, "Se 4p": {"electrons_per_atom": 4.7, "centre_eV": -5.31, "lower_mark_eV": -6.2, "upper_mark_eV": -4.0}}, "states_at_the_fermi_level_per_eV_per_atom": 0.56, "mean_states_per_eV_per_atom_in_ranges_from_the_fermi_level": {"−1.5 to 0 eV": 0.25, "−0.3 to 0 eV": 0.48, "0 to 0.3 eV": 0.63, "0 to 1.5 eV": 1.46}, "shares_at_the_fermi_level_percent": {"Sc 3d": 88, "Te 5p": 3, "Sb 5p": 1, "Se 4p": 1, "the rest": 6}, "states_at_the_fermi_level_per_eV_per_atom_of_its_element": {"Sc 3d": 0.98, "Sb 5s": 0.005, "Sb 5p": 0.061, "Te 5s": 0.004, "Te 5p": 0.073, "Se 4p": 0.029}}, "ground_state": {"method": "r²SCAN", "program": "our DFT code", "energy_above_hull_meV_per_atom": 60, "magnetic_order": "none"}, "notes_on_the_results": {"notes": ["Within 1.5 eV of the Fermi level the density of states, per eV and atom and averaged over about 0.1 eV, is highest (2.82) at +1.40 eV. Within 1.5 eV of the Fermi level it is lowest (0.033) at −1.35 eV."]}, "run_times": {"this_property": ["Our DFT code, r²SCAN single point with density of states (8 atoms, 324 k-points, 1,600-point k-mesh for the density of states): 39 s on 16 vCPUs (AMD EPYC)."]}}